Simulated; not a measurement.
{"formula": "ScMg5Pd2", "space_group": "Immm", "property": "optical response and colour of a metal", "method": {"name": "r²SCAN", "program": "dft", "known_error": "In our tests on 21 metals, its reflectance near 633 nm missed the measured one by 4 percentage points in the median, but by 19 to 28 in copper, TiN and AuAl₂, and in an earlier test by 38 in VN."}, "notes": ["The spectrum is that of independent particles, without local fields or spin–orbit coupling. The free electrons' damping isn't calculated, but taken as 0.1 eV. The transitions between bands are smeared by 0.1 eV, and their lifetimes, which would smooth peaks and dips, are left out.", "A reflectance is a flat surface's at normal incidence, and the colour is that of its mirror reflection in daylight. They and ε are means over polarisations. The film is free-standing and has that mean ε, and the sunlight is AM1.5G. The sphere is far smaller than the wavelength, and a value for a range is a mean over photon energy.", "The lowest plasmon is taken as the first energy at which ε₁ rises through zero with an ε₂ under 2, or under 5 if that zero is sharp. The strongest peak of energy loss can lie far higher. Over 8 eV ε₁ often grazes zero, so the plasmon can be many eV wide, and another zero could have counted. Its energy hasn't been tested against measurement."], "structure": {"cell": {"a": 3.407, "b": 8.707, "c": 10.574}, "sites": [["Sc", "2a", 0, 0, 0], ["Mg", "2d", 0.5, 0, 0.5], ["Mg", "8l", 0, 0.2026, 0.3527], ["Pd", "4j", 0.5, 0, 0.2211]], "relaxed_in": "r²SCAN", "starting_structure": "a calculated one from the Alexandria database"}, "values": {"unscreened_plasma_energy_of_free_electrons_eV": 5.18, "least_unscreened_plasma_energy_over_polarisations_eV": 5.13, "polarisation_of_plasmon_and_onset": "none, as they are those of the mean ε", "lowest_plasmon_eV": 11.1, "interband_onset_eV": null, "reflectance_percent": {"450 nm": 64, "550 nm": 62, "633 nm": 70, "650 nm": 72}, "permittivity_at_633_nm": {"ε1": -11, "ε2": 10}, "interband_ε2": {"0.5 eV": 99, "0.75 eV": 83, "1 eV": 38, "1.25 eV": 19, "1.5 eV": 16, "2 eV": 10, "3 eV": 7.9, "5 eV": 4.1}, "plasmonic_quality_−ε1/ε2_at_633_nm": 1.0, "colour_CIELAB": {"L*": 83, "a*": 4, "b*": 0, "C*": 4}, "sunlight_absorbed_by_an_opaque_piece_percent": 26, "daylight_through_a_10_nm_film_percent": 32, "width_of_hyperbolic_range_eV": 0.0, "absorption_of_a_small_sphere_in_water_um2_per_um3": {"400 to 700 nm": 22, "700 to 1350 nm": 3.2}, "mean_interband_ε2_from_800_to_2500_nm": 48}, "ground_state": {"method": "r²SCAN", "program": "dft", "energy_above_hull_meV_per_atom": 105, "magnetic_order": "none"}, "notes_on_the_results": {"notes": ["The free electrons' plasma energy is 5.18 eV (5.3 along a, 5.2 along b and 5.1 along c). With the transitions between bands, the lowest plasmon lies at 11.10 eV, where the mean ε₁ rises through zero and ε₂, with the free electrons' part, is 0.76.", "The mean ε₂ of the transitions between bands is already over 1 at 0.3 eV, the lowest energy that is looked at, so no onset is given. A clear window, in which it stays under 1 just above the plasmon, is looked for only where the plasmon lies under 5 eV.", "At 633 nm, depending on the polarisation, it reflects 74% along a, 64% along b and 70% along c, a contrast of 10 points.", "The absorption of a small sphere of it in water has no strong, clear peak between 0.5 and 5 eV, but rises to 132 μm² per μm³ by 5 eV. The sphere's plasmon needs ε₁ near −3.5 and a small ε₂."]}, "run_times": {"this_property": ["r²SCAN single point with independent-particle optics (8 atoms, 375 k-points, 112 bands, k·p interpolation between the k-points): 3.1 min on 4 vCPUs (Intel Xeon)."]}}